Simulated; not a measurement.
{"formula": "AgCuS", "space_group": "Pnma", "property": "second-order optical susceptibility", "method": {"name": "the symmetry of the structure as r²SCAN relaxed it, within 0.03 Å", "program": "dft", "known_error": "It is exact for that structure, but the relaxation can lose a weak distortion, and can't find one that the starting structure's symmetry forbids."}, "notes": ["The remaining notes are on the crystal's structure and ground state.", "A measured crystal that otherwise matches it is reported with a distortion to a lower symmetry, which the calculated one lacks.", "r²SCAN puts Cu's and Ag's filled d levels too high, so such a compound's gap is typically 0.6 to 1.1 eV too narrow, and can close."], "values": {"powder_d_pm_per_V": 0.0, "largest_d_with_pump_and_harmonic_polarised_alike_pm_per_V": 0.0}, "structure": {"cell": {"a": 8.156, "b": 3.98, "c": 6.577}, "sites": [["Ag", "4c", 0.0127, 0.25, 0.1787], ["Cu", "4c", 0.24, 0.25, 0.8015], ["S", "4c", 0.2268, 0.25, 0.4519]], "relaxed_in": "r²SCAN", "starting_structure": "a measured one from the Crystallography Open Database"}, "ground_state": {"method": "r²SCAN", "program": "dft", "energy_above_hull_meV_per_atom": 17, "magnetic_order": "none"}, "notes_on_the_results": {"notes": ["It is zero, since the crystal has an inversion centre.", "The remaining notes are on the crystal's structure and ground state.", "The crystal's relaxation began in space group Pmc2_1 with 12 atoms in the primitive cell, and ended within 0.03 Å of the higher symmetry of space group Pnma."]}}